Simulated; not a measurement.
{"subject": "Segregation of Sn to the coincidence interface of Mo(110) with bcc Ta(110)", "series": ["Guests at the coincidence interface of Mo(110) with bcc Ta(110), in which the guest changes", "Sn at the interfaces of Mo (bcc), in which the other material or the faces that meet changes"], "method": "Plane-wave PAW r²SCAN, at a cutoff of 450 eV, with no spin–orbit coupling, zero-point energy or entropy. The periodic cell has 87 sites and one guest for every 0.63 nm² of the interface, 8.2 Å from its images. Its size is fixed, and its second interface, whose atoms are held, is 13.6 Å away across the Mo. The learned potential PET-MAD proposed forms at the interface from 34 starts. r²SCAN relaxed 7 of those forms, mostly the likeliest to be lowest. The perfect crystal, in a cell of 128 sites, was searched likewise. The starts had the guest both on sites and in holes, and an atom that it replaces goes to the perfect crystal. The interface has more symmetry than the whole cell, so some of the forms that were relaxed may be near copies. Only the lowest of any that match is listed. A guest beside a vacancy wasn't tried, and a large one may lie lower there. Nor was it tried on the sites of the Ta or inside that, where it may lie lower. Relaxations ran to 0.015 eV/Å, looser than the program's default, on 6 k-points with a Gaussian smearing of 0.25 eV. Each energy is a single point on 38 k-points, at a smearing of 0.15 eV, with a search for lower electronic states, extrapolated to no smearing. In those the program solves a few k-points and interpolates to the rest, which isn't its default, and the search's trials take a coarser mesh. The other cells' meshes are about as dense. The other methods are such single points on r²SCAN's lowest structures, scaled to their own volume of Mo: PBEsol (300 eV, lengths × 0.9932) and RPBE (300 eV, lengths × 1.008). Neighbours are an element's atoms up to 1.25 times as far as its nearest. A segregation energy is a form's energy less that of the guest's lowest form in the perfect crystal, so a negative one means that the interface binds it. Whether the guest would dissolve or precipitate isn't tested.", "known_errors": "In our tests on 6 cases at interfaces, twice the area moved the lowest segregation energy by 0.04 eV on average (8% of the mean size, and at most 0.11 eV), and the change in the work of separation by 0.07 eV on average (8% of the mean size, and at most 0.18 eV). Harder searches on other potentials found a form over 0.05 eV lower, in the bulk or at the interface, in none of 20 random cases, and on the faces in 4 of 20. None of those tests had a compound wire or SiO2. ", "lab_check": "Too few measurements could be compared to pass or fail our segregation energies at interfaces. Against the only one, a loosely measured enthalpy at Al's interface with Al₂O₃, r²SCAN bound the guest too weakly, by 57% of the measured size.", "clean_interface": {"method": "r²SCAN", "surface_cells_of_wire_and_partner": [9, 8], "angle_between_their_shortest_lattice_vectors_deg": 19.5, "wire_strain_percent": 0, "partner_principal_strains_percent": [1.1, 1.1], "wire_thickness_A": 13.6, "partner_thickness_A": 9.3, "wire_atoms_in_a_full_layer": 9, "wire_atoms_added_at_the_interface": 1, "wires_outer_layers": [{"atoms": 1, "spacing_from_the_partners_first_layer_A": 0.08}, {"atoms": 9, "spacing_from_the_partners_first_layer_A": 2.32}], "pairs_across_the_interface": {"Mo-Ta": {"shortest_A": 2.66, "within_3.89_A": {"pairs_per_nm2": 64.9, "mean_A": 3.0}}}, "work_of_separation_J_m2": 5.29, "parted_face": "The faces keep the interface's own arrangement or number of atoms, so they aren't both perfect.", "work_of_adhesion_against_a_perfect_face_J_m2": 5.01, "work_of_parting_one_layer_within_the_wire_J_m2": 6.02, "found_by": "learned potentials' searches over translations and the number of the wire's atoms, with the lowest forms relaxed in r²SCAN. The orientation and termination were chosen, and the interface was kept sharp."}, "doubts": ["Some of these results are doubtful; see the notes after them."], "in_the_perfect_crystal": [{"form": "in place of Mo", "r²SCAN": {"site_without_the_guest": {"neighbours": "14 Mo at a mean 2.91 Å", "Voronoi_volume_A3": 15.6}, "guest_to_neighbours_A": {"Mo": [2.8, 2.8, 2.8, 2.8, 2.8, 2.8, 2.8, 2.8, 3.14, 3.14, 3.14, 3.14, 3.14, 3.14]}, "guest_Voronoi_volume_A3": 16.5, "largest_move_of_the_host_A": 0.07, "guest_Bader_charge_e": -0.22}}], "at_the_interface": [{"form": "in place of Mo, 1.3 Å from the plane", "r²SCAN": {"site_without_the_guest": {"neighbours": "11 Mo at a mean 2.88 Å and 3 Ta at a mean 3.05 Å", "Voronoi_volume_A3": 15.9}, "guest_to_neighbours_A": {"Mo": [2.78, 2.78, 2.79, 2.8, 2.83, 2.84, 2.85, 3.12, 3.16, 3.16, 3.16], "Ta": [2.91, 3.07, 3.08]}, "guest_Voronoi_volume_A3": 16.7, "largest_move_of_the_host_A": 0.1, "guest_Bader_charge_e": -0.3, "segregation_energy_eV": -0.1}}, {"form": "in place of Mo, 1.3 Å from the plane", "r²SCAN": {"site_without_the_guest": {"neighbours": "10 Mo at a mean 2.89 Å and 4 Ta at a mean 3.02 Å", "Voronoi_volume_A3": 16.0}, "guest_to_neighbours_A": {"Mo": [2.78, 2.78, 2.79, 2.8, 2.84, 2.84, 3.14, 3.14, 3.15, 3.18], "Ta": [2.91, 2.91, 3.03, 3.19]}, "guest_Voronoi_volume_A3": 16.9, "largest_move_of_the_host_A": 0.11, "guest_Bader_charge_e": -0.35, "segregation_energy_eV": -0.02}}, {"form": "in place of Mo, 1.0 Å from the plane, towards the Ta (the roomiest site)", "r²SCAN": {"site_without_the_guest": {"neighbours": "4 Mo at a mean 2.96 Å and 7 Ta at a mean 2.81 Å", "Voronoi_volume_A3": 16.6}, "guest_off_that_site_A": 0.33, "guest_to_neighbours_A": {"Mo": [2.69, 2.71, 3.05, 3.05], "Ta": [2.74, 2.75, 2.75, 2.77, 2.77, 2.95, 3.11]}, "guest_Voronoi_volume_A3": 16.8, "largest_move_of_the_host_A": 0.27, "guest_Bader_charge_e": -0.69, "segregation_energy_eV": 0.0}}, {"form": "in place of Mo, 1.3 Å from the plane", "r²SCAN": {"site_without_the_guest": {"neighbours": "10 Mo at a mean 2.89 Å and 4 Ta at a mean 3.02 Å", "Voronoi_volume_A3": 16.0}, "guest_to_neighbours_A": {"Mo": [2.78, 2.78, 2.79, 2.79, 2.84, 2.84, 3.14, 3.15, 3.17, 3.17], "Ta": [2.89, 2.92, 3.1, 3.1]}, "guest_Voronoi_volume_A3": 16.9, "largest_move_of_the_host_A": 0.11, "guest_Bader_charge_e": -0.35, "segregation_energy_eV": 0.03}}, {"form": "in place of Mo, 3.5 Å from the plane (the tightest site)", "r²SCAN": {"site_without_the_guest": {"neighbours": "14 Mo at a mean 2.91 Å", "Voronoi_volume_A3": 15.6}, "guest_to_neighbours_A": {"Mo": [2.78, 2.79, 2.79, 2.79, 2.79, 2.8, 2.8, 2.81, 3.13, 3.13, 3.14, 3.14, 3.14, 3.15]}, "guest_Voronoi_volume_A3": 16.4, "largest_move_of_the_host_A": 0.1, "guest_Bader_charge_e": -0.23, "segregation_energy_eV": 0.07}}], "lowest_form": {"segregation_energy_eV": {"r²SCAN": -0.1, "PBEsol": -0.05, "RPBE": -0.06}, "agreement": "In r²SCAN and RPBE the interface binds the guest. In PBEsol the value is within 0.05 eV of zero. They span 0.05 eV, or 50% of the largest."}, "cohesion": {"method": "The cell is parted between its two materials by 13 Å of vacuum, with a dipole correction, and relaxed. The change in the work of separation is the guest's energy on the faces less that in its lowest form at the interface (Rice and Wang's measure), so a positive one strengthens it and a negative one embrittles it. This is ideal brittle parting, with no plasticity, and it matters only as far as the guest gathers there. r²SCAN relaxed 4 of the potential's forms on the faces. The two materials stay joined at the cell's second interface.", "lab_check": "This sort missed its lab check, of the sign of a guest's effect on adhesion. With the guest in the lowest form that counted on either face, r²SCAN (in some cases r²SCAN+rVV10) had the right sign in 12 of 13 cases where it lowers a measured adhesion, and in 6 of 11 where it raises one (3 of 11 before we found values on oxides' faces unsound, and stopped counting them). With the guest kept on the wire's face those were 9 of 13 and 9 of 11. Most of the measurements are loose, and a bare face can be far more reactive than a real one.", "doubts": ["Some of these results are doubtful; see the notes after them."], "with_the_guest_on_the_face_of_the_wire": {"form": "in place of Mo, 0.4 Å beyond the outermost plane of the face of Mo, which is only of adatoms", "r²SCAN": {"site_without_the_guest": {"neighbours": "4 Mo at a mean 2.58 Å"}, "guest_off_that_site_A": 0.38, "guest_to_neighbours_A": {"Mo": [2.74, 2.74, 3.07, 3.07]}, "largest_move_of_the_host_A": 0.08, "guest_Bader_charge_e": -0.14, "change_in_work_function_eV": 0.72, "segregation_energy_eV": -2.87}, "change_in_work_of_separation_eV_per_guest": {"r²SCAN": -2.77, "PBEsol": -2.86, "RPBE": -2.76}, "at_this_coverage": {"r²SCAN": {"J_m2": -0.7, "percent_of_the_clean_work": -13.3}}, "agreement": "The methods agree on the sign. In r²SCAN, PBEsol and RPBE it lowers the work of separation of the interface. They span 0.10 eV, or 3% of the largest."}, "with_the_guest_on_the_face_of_the_other_material": {"form": "2.2 Å beyond the outermost plane of the face of Ta, with one Mo site left empty on the other face", "r²SCAN": {"site_without_the_guest": {"neighbours": "4 Mo at a mean 2.58 Å"}, "guest_to_neighbours_A": {"Ta": [2.81, 2.82, 3.17, 3.2]}, "largest_move_of_the_host_A": 0.12, "guest_Bader_charge_e": -0.37, "change_in_work_function_eV": 0.01, "segregation_energy_eV": -2.6}, "change_in_work_of_separation_eV_per_guest": {"r²SCAN": -2.5, "PBEsol": -2.51, "RPBE": -2.49}, "at_this_coverage": {"r²SCAN": {"J_m2": -0.63, "percent_of_the_clean_work": -12.0}}, "agreement": "The methods agree on the sign. In r²SCAN, PBEsol and RPBE it lowers the work of this parting, which isn't the easiest. They span 0.02 eV, or 1% of the largest."}, "notes_on_the_results": {"doubts": ["The site that is left empty held a loosely bound atom. The value with the guest on the Ta includes that gain, while those of guests that leave no site empty don't."]}}, "structure": {"about": "The lowest form at the interface, relaxed in r²SCAN, in Å, from the guest outwards. The interface is normal to z.", "cell": [[8.186, 0.0, 0.0], [-2.729, 7.718, 0.0], [-0.627, 1.257, 22.919]], "atoms": "Sn 0.00 0.00 0.00; Mo 2.77 0.02 -0.07; Mo -0.91 2.62 -0.07; Mo 0.95 -2.63 -0.07; Mo -2.80 0.02 -0.07; Mo -0.93 -1.31 -2.33; Mo 0.93 1.32 -2.33; Mo -1.01 -1.42 2.26; Ta 0.95 1.34 2.40; Ta -1.76 1.17 2.22; Ta 1.69 -1.27 2.23; Mo -1.81 -2.55 -0.03; Mo 1.81 -1.27 -2.25; Mo 1.82 2.58 -0.05; Mo -1.80 1.29 -2.25; Mo 3.65 -2.56 -0.05; Mo -3.63 2.59 -0.05; Mo 0.00 -3.86 -2.28; Mo 3.64 1.30 -2.29; Mo 0.01 0.01 -4.51; Ta 0.11 3.89 2.31; Ta -0.45 -0.67 4.71; Ta 4.44 -1.19 2.27; Ta -2.60 3.80 2.26; Mo 4.55 -1.29 -2.28; Mo 2.74 -3.85 -2.29; Ta -0.63 2.20 4.73; Ta 2.32 0.14 4.73; Mo 0.92 -2.57 -4.51; Mo -2.73 0.01 -4.51; Mo 2.74 0.01 -4.51; Mo -0.91 2.59 -4.51; Ta -4.55 1.40 2.31; Mo -1.82 -2.57 -4.51; Mo 1.83 2.59 -4.50; Ta -3.20 1.08 4.77; Ta 2.11 -2.68 4.78; Ta 2.09 2.97 4.77; Ta -3.20 -1.89 4.81; Mo 3.64 -2.56 -4.49; Mo -3.63 2.58 -4.49; Mo -0.91 -1.27 -6.73; Mo 0.91 1.29 -6.74; Ta -5.39 3.96 2.25; Mo 5.46 -3.85 -2.28; Mo -1.82 1.30 -6.72; Mo 1.83 -1.28 -6.73; Ta -3.44 4.04 4.81; Ta 0.82 1.13 7.04; Ta -1.89 0.17 7.03; Ta 0.83 -1.76 7.03; Mo 0.00 -3.85 -6.73; Mo 3.64 1.29 -6.73; Ta -1.92 -2.74 7.03; Ta -1.95 3.05 7.05; Ta 3.57 -0.80 7.05; Ta 0.77 4.03 7.06; Mo 4.55 -1.28 -6.72; Mo 2.74 -3.85 -6.73; Ta -4.66 2.07 7.04; Mo 0.00 0.02 -8.94; Mo 0.88 -2.53 -8.95; Mo -0.90 2.58 -8.94; Mo 2.74 0.00 -8.94; Ta -0.43 -0.89 9.31; Mo -2.72 0.01 -8.96; Mo -1.82 -2.56 -8.93; Mo 5.46 -3.85 -6.74; Mo 1.86 2.55 -8.95; Ta -0.61 1.99 9.33; Ta 2.23 0.27 9.33; Ta 2.17 -2.73 9.32; Ta -3.29 1.13 9.36; Mo -3.62 2.58 -8.95; Mo 3.64 -2.56 -8.95; Ta -3.20 -1.67 9.33; Ta 2.04 3.15 9.31; Ta -3.37 3.94 9.33; Mo 0.98 1.30 -11.16; Mo -0.98 -1.23 -11.23; Mo 1.75 -1.29 -11.16; Mo -1.79 1.33 -11.19; Mo -0.01 -3.78 -11.16; Mo 3.72 1.24 -11.23; Mo 2.73 -3.84 -11.01; Mo 4.53 -1.31 -11.19; Mo 5.47 -3.92 -11.16"}, "notes_on_the_results": {"doubts": ["One added Mo atom has entered the first layer of Ta, so this interface isn't quite sharp, and further mixing wasn't tried."]}, "run_times": ["relaxations with the learned potential PET-MAD, which propose the guest's sites, 3 runs (87 to 128 atoms): 94 to 137 s each on 16 vCPUs (AMD EPYC).", "r²SCAN relaxation, 20 runs (87 to 129 atoms): 177 to 1,197 s each on 8 vCPUs (AMD EPYC, Intel Xeon).", "r²SCAN single point, with a search for lower electronic states, in the DFT code (128 atoms): 340 s on 16 vCPUs (AMD EPYC).", "r²SCAN single point, with a search for lower electronic states, in the DFT code, 3 runs (87 to 128 atoms): 39 to 124 s each on one H100.", "PBEsol stresses of the perfect crystal, for its lattice, in the DFT code (1 atoms): 5 s on 16 vCPUs (AMD EPYC).", "PBEsol single point, with a search for lower electronic states, in the DFT code (128 atoms): 29 s on one H200.", "PBEsol single point, with a search for lower electronic states, in the DFT code (128 atoms): 144 s on 16 vCPUs (AMD EPYC).", "RPBE stresses of the perfect crystal, for its lattice, in the DFT code (1 atoms): 4 s on 16 vCPUs (AMD EPYC).", "RPBE single point, with a search for lower electronic states, in the DFT code (128 atoms): 15 s on one H200.", "RPBE single point, with a search for lower electronic states, in the DFT code (128 atoms): 100 s on 16 vCPUs (AMD EPYC).", "r²SCAN single point, with a search for lower electronic states, in the DFT code, 8 runs (87 atoms): 863 to 2,339 s each on 8 vCPUs (AMD EPYC, AMD EPYC 9755, Intel Xeon).", "PBEsol single point, with a search for lower electronic states, in the DFT code, 5 runs (87 atoms): 496 to 2,221 s each on 8 vCPUs (AMD EPYC, AMD EPYC 9755, Intel Xeon).", "RPBE single point, with a search for lower electronic states, in the DFT code, 5 runs (87 atoms): 315 to 693 s each on 8 vCPUs (AMD EPYC, Intel Xeon).", "r²SCAN single point, with a search for lower electronic states, in the DFT code, in which at least one calculation stopped for want of memory, 3 runs (87 atoms): 149 to 2,020 s each on 8 vCPUs (AMD EPYC, Intel Xeon).", "r²SCAN single point, with a search for lower electronic states, in the DFT code (87 atoms): 54 s on one H200."]}